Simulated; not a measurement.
{"formula": "In3Ga4Sn2", "space_group": "P-1", "property": "electric field gradients and quadrupole couplings", "method": {"name": "r²SCAN", "program": "dft", "known_error": "In our tests on 74 crystals, 83 quadrupole couplings of various elements lay typically 10% from the measured ones, and within 25% four times in five, though small ones can be far off."}, "notes": ["The gradients are for atoms at rest. Vzz is the tensor's principal value of largest size. A coupling is the size of eQVzz/h, for the isotope's tabulated quadrupole moment Q (Stone, IAEA, INDC(NDS)-0833, 2021). A site's number counts its element's sites in the structure's order.", "Spin–orbit coupling is left out, which can move the gradients at and beside In and Sn. In our tests it moved some heavy elements' by next to nothing, and Bi's in Bi₂Se₃ by over half.", "The remaining notes are on the crystal's structure and ground state.", "r²SCAN puts grey tin, the reference for Sn, about 0.1 eV per atom too far below white tin, the metal (against the real difference in Mehl et al., arXiv:2010.07168). So a metal's formation energy can be about 0.1 eV too high for each Sn atom, as our fit to measured intermetallics also finds, with a wide scatter. That changes its energy above the hull only where elemental Sn is a competing phase."], "caution": "Some of these results are doubtful; see the notes after them.", "values": {"sites": {"In1": {"Vzz_1e21_V_per_m2": -7.67, "asymmetry": 0.57, "isotope": "115In", "quadrupole_coupling_size_MHz": 143, "highest_NQR_line_MHz": 23.2}, "In2": {"Vzz_1e21_V_per_m2": 4.84, "asymmetry": 0.59, "isotope": "115In", "quadrupole_coupling_size_MHz": 90.4, "highest_NQR_line_MHz": 14.6}, "Ga1": {"Vzz_1e21_V_per_m2": 3.52, "asymmetry": 0.95, "Vzz_axis": "at 84° to its shortest bond (to Ga)", "isotope": "69Ga", "quadrupole_coupling_size_MHz": 14.5, "highest_NQR_line_MHz": 8.29}, "Ga2": {"Vzz_1e21_V_per_m2": -4.1, "asymmetry": 0.23, "Vzz_axis": "at 31° to its shortest bond (to Ga)", "isotope": "69Ga", "quadrupole_coupling_size_MHz": 16.9, "highest_NQR_line_MHz": 8.55}, "Sn": {"Vzz_1e21_V_per_m2": 5.39, "asymmetry": 0.3}}}, "structure": {"cell": {"a": 5.126, "b": 6.464, "c": 8.244, "alpha": 113.73, "beta": 99.34, "gamma": 111.81}, "sites": [["In", "1a", 0, 0, 0], ["In", "2i", 0.455, 1.0206, 0.783], ["Ga", "2i", 0.1325, 0.2454, 0.581], ["Ga", "2i", 0.194, 0.423, 0.938], ["Sn", "2i", 0.2463, 0.5214, 0.3699]], "relaxed_in": "r²SCAN", "starting_structure": "a calculated one from the Alexandria database"}, "ground_state": {"method": "r²SCAN", "program": "dft", "energy_above_hull_meV_per_atom": 101, "magnetic_order": "none"}, "notes_on_the_results": {"notes": ["By Löwdin's projections, Ga1's p orbital along the axis of Vzz holds 0.65 electrons, and the two across it 0.69 each on average; Ga2's p orbital along the axis of Vzz holds 0.68 electrons, and the two across it 0.61 each on average. These counts move charge from anions to cations, so they compare only between sites with like neighbours, and to about 0.03 electron. In our tests an imbalance of under 0.2 electron followed the gradient poorly.", "At In1, In2 and Sn, a coarser mesh of k-points may change the gradient by up to a quarter, or by 0.04 × 10²¹ V/m² where it is small.", "Where the asymmetry is near 1, Vzz's sign and axis say little.", "The remaining notes are on the crystal's structure and ground state.", "The crystal's relaxation moved far from the starting structure.", "Started from a learned potential's guess instead, DFT relaxes the crystal into another form, with space group P-1 and 23.32 Å³ per atom, which is 4 meV per atom lower."]}, "run_times": {"this_property": ["r²SCAN single point with electric field gradients, 2 runs (9 atoms): 36 s (1,001 k-points) and 69 s (2,080 k-points) on 16 vCPUs (AMD EPYC).", "r²SCAN single point (9 atoms, 432 k-points): 25 s on 16 vCPUs (AMD EPYC).", "Together these used 35 vCPU-minutes."]}}